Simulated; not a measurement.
{"formula": "C12H12O4", "space_group": "P-1", "property": "orbital make-up of the electronic states", "method": {"name": "r²SCAN+rVV10, with Löwdin's projections of the states", "program": "our DFT code", "known_error": "In our tests on 61 crystals, our DFT code and VASP agreed within 0.05 eV on a centre and 1 point on a share nine times in ten, but another choice of orbitals often changes a share by 10 to 60% of itself, and typically moves a centre by 0.1 eV, or by 0.3 for an early metal's d and 0.7 for a metal's p."}, "notes": ["Our DFT code projects the states on free atoms' orbitals, made orthogonal by Löwdin's method, and our own script averages over energy, so counts and shares are approximate.", "A shell's centre is the mean energy of the middle 80% of its filled states, over all its element's atoms, and its marks are the means around their 10% and 90% points. Its count includes its share of the bonds, so a formally empty shell has one too.", "What a shell has below the lowest energy that is counted, as in the 2s bands of N, O and F, is left out, so its count can be short.", "Energies are from the valence-band top, and states are counted down to −12 eV. A shell may have gaps between its marks, so its centre is a mean and needn't be a level. Weight in a distant band can pull a mark far out, and the centre too.", "The shares of the highest filled and the lowest empty state are means over any states that are degenerate with them. Those within 0.3 eV can differ, since a flatter band nearby can outweigh that state.", "The rest of the states lies in shells that aren't named, such as most elements' outer s, or in no orbital, as between the atoms.", "The remaining notes are on the crystal's structure and ground state.", "In a crystal of molecules, the gap in r²SCAN+rVV10 was typically 35 to 45% narrower than by G₀W₀ in our tests."], "values": {"filled_shells": {"C 2p": {"electrons_per_atom": 2.7, "centre_eV": -5.52, "lower_mark_eV": -9.6, "upper_mark_eV": -1.8}, "H 1s": {"electrons_per_atom": 0.7, "centre_eV": -5.91, "lower_mark_eV": -10.0, "upper_mark_eV": -3.1}, "O 2p": {"electrons_per_atom": 4.4, "centre_eV": -4.85, "lower_mark_eV": -9.1, "upper_mark_eV": -1.5}}, "shares_within_0.3_eV_of_the_valence_band_top_percent": {"C 2p": 61, "O 2p": 33, "H 1s": 5, "the rest": 1}, "shares_within_0.3_eV_of_the_conduction_band_bottom_percent": {"C 2p": 81, "O 2p": 14, "H 1s": 1, "the rest": 4}, "shares_of_the_highest_filled_state_percent": {"C 2p": 58, "O 2p": 36, "H 1s": 5, "the rest": 1}, "shares_of_the_lowest_empty_state_percent": {"C 2p": 81, "O 2p": 13, "H 1s": 2, "the rest": 4}}, "structure": {"cell": {"a": 7.153, "b": 7.231, "c": 10.404, "alpha": 77.01, "beta": 76.12, "gamma": 73.85}, "sites": [["C", "2i", 0.0372, 0.0997, 0.1149], ["C", "2i", 0.053, 0.8745, 0.3765], ["C", "2i", 0.1133, 0.4668, 0.2279], ["C", "2i", 0.1207, 0.0074, 0.6571], ["C", "2i", 0.1287, 0.8969, 0.7844], ["C", "2i", 0.2153, 0.9817, 0.1479], ["C", "2i", 0.227, 0.8706, 0.2763], ["C", "2i", 0.2352, 0.4066, 0.714], ["C", "2i", 0.2684, 0.4776, 0.1016], ["C", "2i", 0.4061, 0.2722, 0.7644], ["C", "2i", 0.4107, 0.7467, 0.3119], ["C", "2i", 0.4331, 0.8325, 0.6578], ["H", "2i", 0.0291, 0.1858, 0.016], ["H", "2i", 0.0597, 0.7855, 0.4749], ["H", "2i", 0.0891, 0.3201, 0.2643], ["H", "2i", 0.1478, 0.5156, 0.3097], ["H", "2i", 0.2207, 0.4418, 0.02], ["H", "2i", 0.2947, 0.6241, 0.0705], ["H", "2i", 0.3486, 0.975, 0.0712], ["H", "2i", 0.4083, 0.3757, 0.1173], ["H", "2i", 0.3764, 0.191, 0.8651], ["H", "2i", 0.3973, 0.6596, 0.4121], ["H", "2i", 0.4444, 0.1101, 0.3359], ["H", "2i", 0.4832, 0.6987, 0.6142], ["O", "2i", 0.0685, 0.4037, 0.807], ["O", "2i", 0.237, 0.5111, 0.604], ["O", "2i", 0.3052, 0.9781, 0.5787], ["O", "2i", 0.3171, 0.7935, 0.7906]], "relaxed_in": "r²SCAN+rVV10", "starting_structure": "a measured one from the Crystallography Open Database"}, "ground_state": {"method": "r²SCAN+rVV10", "program": "our DFT code", "energy_above_hull_meV_per_atom": 235, "magnetic_order": "none"}, "notes_on_the_results": {"notes": ["The remaining notes are on the crystal's structure and ground state.", "Its volume ends 8% smaller than in the measured structure from which it began. The calculation leaves out thermal and zero-point expansion."]}, "run_times": {"this_property": ["Our DFT code, r²SCAN+rVV10 single point with density of states (56 atoms, 48 k-points, 432-point k-mesh for the density of states): 3.0 min on 16 vCPUs (Intel Xeon)."]}}